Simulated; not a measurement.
{"formula": "TaMoTe4", "space_group": "Pmn2_1", "property": "electric field gradients and quadrupole couplings", "method": {"name": "r²SCAN+rVV10", "program": "dft", "known_error": "In our tests on 74 crystals, 83 quadrupole couplings of various elements lay typically 10% from the measured ones, and within 25% four times in five, though small ones can be far off."}, "notes": ["The gradients are for atoms at rest. Vzz is the tensor's principal value of largest size. A coupling is the size of eQVzz/h, for the isotope's tabulated quadrupole moment Q (Stone, IAEA, INDC(NDS)-0833, 2021). A site's number counts its element's sites in the structure's order.", "Spin–orbit coupling is left out, which can move the gradients at and beside Ta and Te. In our tests it moved some heavy elements' by next to nothing, and Bi's in Bi₂Se₃ by over half.", "At Ta, Te1, Te2, Te3 and Te4, a coarser mesh of k-points may change the gradient by up to a quarter, or by 0.04 × 10²¹ V/m² where it is small."], "caution": "Some of these results are doubtful; see the notes after them.", "structure": {"cell": {"a": 3.545, "b": 6.506, "c": 13.557}, "sites": [["Ta", "2a", 0, 0.0644, 0], ["Mo", "2a", 0, 0.5756, 0.4866], ["Te", "2a", 0, 0.1884, 0.3906], ["Te", "2a", 0, 0.3279, 0.8417], ["Te", "2a", 0, 0.6673, 0.0964], ["Te", "2a", 0, 0.8332, 0.6469]], "relaxed_in": "r²SCAN+rVV10", "starting_structure": "a calculated one, made by putting other elements into a structure from the Materials Project or the Crystallography Open Database and relaxing it with the learned potential PET-OMat"}, "values": {"sites": {"Ta": {"Vzz_1e21_V_per_m2": -8.51, "asymmetry": 0.77, "isotope": "181Ta", "quadrupole_coupling_size_MHz": 652, "highest_NQR_line_MHz": 131}, "Mo": {"Vzz_1e21_V_per_m2": -7.7, "asymmetry": 0.85, "Vzz_axis": "towards a neighbouring Te", "isotope": "95Mo", "quadrupole_coupling_size_MHz": 4.1, "highest_NQR_line_MHz": 1.11}, "Te1": {"Vzz_1e21_V_per_m2": -10.6, "asymmetry": 0.96}, "Te2": {"Vzz_1e21_V_per_m2": 16.3, "asymmetry": 0.78}, "Te3": {"Vzz_1e21_V_per_m2": 21.8, "asymmetry": 0.53}, "Te4": {"Vzz_1e21_V_per_m2": -6.87, "asymmetry": 0.26}}}, "ground_state": {"method": "r²SCAN+rVV10", "program": "dft", "energy_above_hull_meV_per_atom": 6, "magnetic_order": "none"}, "notes_on_the_results": {"notes": ["By Löwdin's projections, Mo's d orbitals hold 5.43 electrons, and dxy + dx²−y² − (dxz + dyz)/2 − dz² is −0.24, with z along the axis of Vzz. These counts move charge from anions to cations, so they compare only between sites with like neighbours, and to about 0.03 electron. A positive imbalance makes Vzz more positive, but uneven p orbitals, which aren't counted, often outweigh it.", "Where the asymmetry is near 1, Vzz's sign and axis say little."]}, "run_times": {"this_property": ["r²SCAN+rVV10 single point with electric field gradients, 2 runs (12 atoms): 22 s (288 k-points) and 37 s (600 k-points) on 16 vCPUs (AMD EPYC).", "r²SCAN+rVV10 single point (12 atoms, 288 k-points): 32 s on 16 vCPUs (AMD EPYC).", "Together these used 24 vCPU-minutes."]}}